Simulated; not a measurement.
{"step": "O2* → 2 O*", "covered_by": "(EtCp)*, 3 in the cell, or 1.9 a nm²", "abbreviations": {"EtCp": "ethylcyclopentadienyl, C7H9"}, "face": "Rh(111)", "about": "Part of a network of reactions for the thermal atomic layer deposition of Rh on itself. The slab was cut from the crystal at rev-vdW-DF2's lattice (a = 3.811 Å), and is 6.6 Å thick, with its lowest 50% of atoms held. In rev-vdW-DF2's tests of this slab with Cl, CO and an adatom, a finer k-mesh than the energies' moved an energy of adsorption by up to 0.01 eV (0.6%), a wider cell (where the site was the same) by 0.04 eV (2.1%), and more held layers by 0.06 eV (3.0%), where the percentages are of those energies' mean size. The clean slab has no moment in rev-vdW-DF2, but r²SCAN+rVV10 has a magnetic state that is 3 meV an atom lower, which isn't used.", "method": "Plane-wave PAW DFT in our DFT code. rev-vdW-DF2 made the structures and vibrations, from starts that learned potentials proposed, and r²SCAN+rVV10, optB88-vdW and RPBE are single points on those structures. optB88-vdW is close kin to rev-vdW-DF2, so their agreement shows little. RPBE has no dispersion, so it binds large fragments too weakly, to the slab and to each other. A star marks what is adsorbed. Energies are electronic, with no zero-point energy unless they say so. PET-MAD ran with D3 dispersion. The slab is Rh100, with its lowest 50 atoms held, in a cell of 1.57 nm² by 25 Å, with a dipole correction. Its k-mesh is 2×2 shifted for structures and 3×3 for energies, which are extrapolated from a Gaussian smearing of 0.2 eV. Each energy had a search for lower electronic states. rev-vdW-DF2's also tested for a magnet, and the other methods have spin only where it found one. In a bond or a structure the slab's atoms are marked (s) and the layer's (l), and z is from the slab's highest atom under the layer alone. Atoms count as bonded within 1.22 times the sum of their covalent radii plus 0.1 Å, and hollows of different stacking aren't told apart. Wavenumbers are with the slab held still, so by the reduced mass the stretch of a bond to one of its atoms is too low, by up to about half where that atom is much the lighter. The layer is held still too, so the stretch of a heavy atom's bond to one of its light atoms can be several times too low. The layer's copies are spectators, and whatever the equation names is added to them. Every structure has that same count, which stay whole on the slab but are arranged anew, and its energy is taken against the layer alone, as its own search arranged it, which needn't be the lowest way. What is added can squeeze the spectators into the rest of a small cell, which can cost more than on a wide face at this coverage. Only a metal atom that is added, bare or in a complex, may bond to spectators, and not if one of its ligands is their like. Any other bond to one counts as another species, and so as another step. Whether such a layer would form, or last at a process's temperature, isn't tested here. Each reactant and product is at its lowest found, in a cell of its own with the whole layer. But O2* was sought by landing the free molecule, so a lower form may lie behind a barrier. A path may pass through such a form, and the values still count from the given one.", "the_layer_alone_in_rev-vdW-DF2": {"copies_by_their_bonds": {"C to 1 Rh (×5)": 3}}, "search": "The learned potential PET-MAD began 18 scans and 40 guesses with the bonds half made, tried tops in 112 further arrangements of the spectators, and refined the lowest. DFT tried 3 of its lowest paths, and a lower one may exist. Moves between sites, of the spectators too, are taken to be faster than the step.", "known_errors": ["Against 15 barriers of small molecules on Ru, Rh, Ir and NiAl, derived from measurements (three are those of functionals that match molecular beams, one of them RPBE), the mean absolute error was 0.41 eV (46% of the mean size) in rev-vdW-DF2, 0.50 (55%) in r²SCAN+rVV10, 0.35 (39%) in optB88-vdW and 0.16 (18%) in RPBE. On average rev-vdW-DF2 put the 7 from the gas 0.56 eV (77%) too low, the 5 splittings on the surface 0.29 eV (31%) too low and the 3 recombinations 0.28 eV (22%) too high. In rev-vdW-DF2, 29 differences between them of over 0.2 eV (0.87 on average) were 58% off, and 86% had the right sign. So rev-vdW-DF2 missed our pass mark (0.2 eV and 25%, with differences under 50% off and 85% right in sign). RPBE met it. Trends between faces are barely tested. No measured case had a halogen, a precursor or a large ligand, or was on Mo or a silicide.", "That check is of clean faces. Among spectators only two values were checked, water's binding among O on Ru and CO's barrier to burning among O on Rh (with 0.44 of a layer, against the measured 0.5), and the mean absolute error was 0.18 eV (20% of the mean size) in rev-vdW-DF2, 0.33 (37%) in r²SCAN+rVV10, 0.18 (21%) in optB88-vdW and 0.27 (30%) in RPBE. These are too few for a pass.", "A lower arrangement may exist. A fragment that is no step's reactant has seldom had such a start.", "Of 161 random states and tops on covered faces, a search twice as long from another seed found one lower by over 0.1 eV for 29 (18%), by 1.12 eV at most, and only a higher one for 25. It found one for 1 of the 2 that had none.", "In 14 random cases with no spin in the narrower cells, VASP's r²SCAN+rVV10 gave the saddles' heights over their two ends within 0.008 eV of this program's on average (1.0% of their mean size), and 0.04 eV at worst."], "outcome": "The top is a saddle that was converged on DFT's forces, with a negative curvature along its mode. DFT relaxations from its two sides gave the structures before and after it. Those could stop at 0.05 eV/Å, so either may be a shelf and no true minimum.", "top_above_the_reactants_eV": {"covered": {"rev-vdW-DF2": 0.06, "r²SCAN+rVV10": 0.13, "optB88-vdW": 0.05, "RPBE": 0.09, "range": "0.08 eV, of values near zero (0.08 eV without RPBE)"}}, "top_above_the_free_molecule_eV": {"covered": {"rev-vdW-DF2": -1.9, "r²SCAN+rVV10": -1.86, "optB88-vdW": -1.98, "RPBE": -0.94, "range": "1.04 eV, 62% of their mean size (0.12 eV without RPBE)", "signs": "agree"}, "clean": {"rev-vdW-DF2": -1.61, "r²SCAN+rVV10": -1.56, "optB88-vdW": -1.66, "RPBE": -0.81}}, "top_above_the_products_eV": {"covered": {"rev-vdW-DF2": 2.42, "r²SCAN+rVV10": 2.59, "optB88-vdW": 2.39, "RPBE": 2.82, "range": "0.43 eV, 17% of their mean size (0.20 eV without RPBE)"}, "clean": {"rev-vdW-DF2": 2.81, "r²SCAN+rVV10": 3.08, "optB88-vdW": 2.8, "RPBE": 2.69}}, "reaction_energy_eV": {"covered": {"rev-vdW-DF2": -2.36, "r²SCAN+rVV10": -2.45, "optB88-vdW": -2.34, "RPBE": -2.73, "range": "0.39 eV, 16% of their mean size (0.11 eV without RPBE)", "signs": "agree"}}, "rise_of_the_top_from_the_clean_face_eV": {"rev-vdW-DF2": -0.29, "r²SCAN+rVV10": -0.3, "optB88-vdW": -0.32, "RPBE": -0.13, "range": "0.19 eV, 73% of their mean size (0.03 eV without RPBE)", "signs": "agree"}, "rates": {"about": "By transition-state theory, at kT/h over the highest in free energy of the top and the two sides, with no tunnelling, diffusion or count of equivalent paths. Where two fragments meet, a constant is per site, and is to be multiplied by both coverages. The adsorbate's atoms vibrate harmonically on a rigid slab, with imaginary modes and those under 50 cm⁻¹ raised to that, which understates the entropy of what is loosely bound. They leave out the layer's own vibrations and the entropy of its arrangements.", "°C": [200, 300, 400], "forward": {"rev-vdW-DF2_zero_point_change_to_the_top_eV": -0.03, "rev-vdW-DF2_prefactor_over_the_top_at_300_°C_per_s": "7.0e+12", "log10_rate_constant_per_s": {"rev-vdW-DF2": [12.4, 12.5, 12.6], "r²SCAN+rVV10": [11.7, 11.9, 12.1], "optB88-vdW": [12.6, 12.6, 12.7], "RPBE": [12.2, 12.3, 12.4], "range": [0.9, 0.7, 0.6], "range_without_RPBE": [0.9, 0.7, 0.6]}}, "backward": {"rev-vdW-DF2_zero_point_change_to_the_top_eV": -0.04, "rev-vdW-DF2_prefactor_over_the_top_at_300_°C_per_s": "1.6e+13", "log10_rate_constant_per_s": {"rev-vdW-DF2": [-12.2, -7.7, -4.6], "r²SCAN+rVV10": [-14.0, -9.2, -5.8], "optB88-vdW": [-11.9, -7.5, -4.4], "RPBE": [-16.4, -11.2, -7.5], "range": [4.5, 3.7, 3.1], "range_without_RPBE": [2.1, 1.7, 1.4]}}, "from_the_gas": {"about": "Of an ideal gas that is trapped at every collision, and then either leaves or takes this step, on 15 sites a nm². It assumes a free way to where the path begins, which may be a ready hole in the layer, so the real chance may be orders of magnitude lower.", "collisions_per_site_and_s_at_10_Pa": [14000.0, 13000.0, 12000.0], "log10_chance_per_collision_if_the_way_in_is_free": {"rev-vdW-DF2": [0.0, 0.0, 0.0], "r²SCAN+rVV10": [0.0, 0.0, 0.0], "optB88-vdW": [0.0, 0.0, 0.0], "RPBE": [0.0, 0.0, 0.0], "range": [0.0, 0.0, 0.0], "range_without_RPBE": [0.0, 0.0, 0.0]}}}, "in_rev-vdW-DF2": {"apart": {"O2*": "O to 1 Rh; O to 2 Rh", "O*": "O to 3 Rh"}, "along_the_path": {"before": {"eV_against_the_top_on_the_structures_mesh": -0.06, "parting_O1–O2_Å": 1.45, "bonded": "O to 2 Rh; O to 1 Rh"}, "top": {"eV_against_the_top_on_the_structures_mesh": 0.0, "parting_O1–O2_Å": 1.65, "bonded": "O to 2 Rh; O to 1 Rh"}, "after": {"eV_against_the_top_on_the_structures_mesh": -2.36, "parting_O1–O2_Å": 2.9, "bonded": "O to 3 Rh (×2)"}}, "at_the_top": {"bonds_to_the_slab_Å": {"O1–Rh(s)": [2.03, 2.08], "O2–Rh(s)": [1.9]}, "bader_charge_e": -0.99, "bader_charges_e": {"O1": -0.52, "O2": -0.47}, "work_function_eV": {"the_layer_alone": 3.77, "with_it": 3.94}, "wavenumbers_cm-1": "398i 176 236 260 460 522", "to_the_nearest_spectators_Å": ["O1–H(l) 2.52", "O2–H(l) 2.70", "O1–H(l) 2.77"], "structure_Å": "O1 0.00 0.00 1.38; O2 0.12 1.63 1.65; Rh(s) -1.29 -0.10 -0.19; Rh(s) 1.33 -0.11 -0.22; Rh(s) 0.04 2.26 -0.14; H(l) 1.65 -1.59 2.41; H(l) -1.80 3.42 2.23; H(l) -1.20 -2.34 2.26"}}, "notes": ["Some of the clean face's values are from a cell of another width."], "doubts": ["The barrier to getting through the layer from the gas has no estimate here, and may be what limits this step."], "run_times": ["a search for a fragment's layers with the learned potential PET-MAD (196 atoms): 5,414 s on 16 vCPUs (AMD EPYC).", "anneals by molecular dynamics, and relaxations with a learned potential, and not DFT (148 atoms): 151 s on one shared H100.", "relaxations with a learned potential, and not DFT (148 atoms): 2 s on one shared H100.", "rev-vdW-DF2 relaxation of a slab in our DFT code, 5 runs (148 atoms): 198 to 813 s each on 16 vCPUs (AMD EPYC).", "rev-vdW-DF2 single point on a slab in our DFT code, with a search for lower electronic states, 4 runs (148 to 150 atoms): 108 to 1,848 s each on 16 vCPUs (AMD EPYC, Intel Xeon).", "a search for a fragment's poses with the learned potential PET-MAD (102 atoms): 197 s on 16 vCPUs (AMD EPYC).", "a search for a step's saddles with the learned potential PET-MAD, 2 runs (102 to 150 atoms): 371 to 1,877 s each on 16 vCPUs (AMD EPYC, Intel Xeon).", "a search for a fragment's poses among spectators with the learned potential PET-MAD (150 atoms): 496 s on 16 vCPUs (AMD EPYC).", "rev-vdW-DF2 search for a saddle and its ends in our DFT code, with the learned potential PET-MAD choosing the steps (150 atoms): 5,030 s on 16 vCPUs (Intel Xeon).", "r²SCAN+rVV10 single point on a slab in our DFT code, with a search for lower electronic states, 2 runs (148 to 150 atoms): 531 to 562 s each on 16 vCPUs (AMD EPYC).", "optB88-vdW single point on a slab in our DFT code, with a search for lower electronic states, 2 runs (148 to 150 atoms): 159 to 185 s each on 16 vCPUs (AMD EPYC, Intel Xeon).", "RPBE single point on a slab in our DFT code, with a search for lower electronic states, 2 runs (148 to 150 atoms): 93 to 149 s each on 16 vCPUs (AMD EPYC).", "rev-vdW-DF2 force constants of an adsorbate by finite differences in our DFT code (150 atoms): 578 s on 16 vCPUs (Intel Xeon)."]}